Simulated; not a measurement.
{"formula": "CaMoO4", "space_group": "I4_1/a", "property": "the optical frequencies, with the atoms that move in each", "method": {"name": "lattice dynamics at Γ, starting from the crystal as relaxed in B3LYP", "program": "our DFT code", "run_in": "B3LYP", "as_run": ["Our DFT code calculated the vibrations at Γ by perturbation theory in B3LYP, for the relaxed crystal. The force constants come from a coarser k-mesh than usual, and are corrected by the change that r²SCAN shows between the two."], "in_general": "The harmonic frequencies at the zone centre of the primitive cell are calculated in the ground state's own method and magnetic order, for a metal or an insulator. They leave out the longitudinal shift, anharmonicity and the rest of the zone, so they can't show that a crystal is stable. Against 15 or more crystals' measurements, r²SCAN's and HSE06's highest frequency was typically 2 or 3% off, more if soft. Our DFT code gives the force constants, or VASP the forces on displaced atoms, from which our own scripts take them. The scripts impose the crystal's symmetry and the acoustic sum rule, and find the modes."}, "notes": ["Our DFT code calculated the vibrations at Γ by perturbation theory in B3LYP, for the relaxed crystal. The force constants come from a coarser k-mesh than usual, and are corrected by the change that r²SCAN shows between the two."], "values": {"lowest_optical_vibration_at_Γ_in_cm⁻¹": 119, "highest_vibration_at_Γ_without_the_longitudinal_shift_in_cm⁻¹": 903}, "structure": {"origin_choice": 2, "cell": {"a": 5.286, "c": 11.585}, "sites": [["Ca", "4a", 0, 0.25, 0.125], ["Mo", "4b", 0, 0.25, 0.625], ["O", "16f", 0.1444, 0.0078, 0.7081]], "relaxed_in": "B3LYP", "starting_structure": "a measured one from the Crystallography Open Database"}, "notes_on_the_results": {"notes": ["Optical vibrations at Γ in cm⁻¹, each with the element that has the largest share of its kinetic energy: 119 (73% Mo), 140 (×2, 60% Mo), 154 (×2, 96% O), 170 (76% Ca), 174 (×2, 89% Ca), 180 (×2, 79% Ca), 192 (94% Ca), 199 (100% O), 251 (×2, 93% O), 254 (84% O), 268 (100% O), 310 (×2, 84% O), 319 (98% O), 320 (100% O), 396 (95% O), 400 (×2, 92% O), 415 (100% O), 422 (97% O), 778 (82% O), 796 (×2, 79% O), 799 (×2, 77% O), 853 (78% O), 903 (100% O), 903 (100% O). In a polar crystal these are the transverse frequencies.", "Each element's frequency in cm⁻¹, if one of its atoms moved in every primitive cell, all in step, with the other atoms held, as a root mean square over sites and directions: Ca 176, Mo 399 and O 508. The root mean square of all the frequencies at Γ, with the three acoustic ones as zero, is 451 cm⁻¹."]}, "run_times": {"this_calculation": ["Our DFT code, B3LYP DFPT Γ-point phonons with their ground state (12 atoms, 32 k-points): 4.7 min on 16 vCPUs (Intel Xeon).", "Our DFT code, r²SCAN DFPT Γ-point phonons with their ground state, 2 runs (12 atoms): 2.7 min (32 k-points) and 2.9 min (75 k-points) on 16 vCPUs (Intel Xeon).", "Together these used 2.7 vCPU-hours."]}}